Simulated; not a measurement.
{"formula": "NiPt6Zn", "space_group": "P4/mmm", "property": "relaxed structure and formation energy", "method": {"name": "r²SCAN", "program": "our DFT code", "known_error": "On magnetic metals in our tests, it missed measured formation enthalpies by 0.08 eV per atom and volumes by 2% on average. Its competing phases and elements may have used any of our builds. Put on one zero, their energies agreed within 0.13 meV per atom in nine of ten, but about one magnetic run in fifty ended in another state."}, "notes": ["A learned potential took the relaxation's first steps, and DFT finished it. No distortion of lower symmetry was looked for, except any that an order of spins or orbitals brings, so the crystal may be unstable against one.", "The values with spin–orbit coupling rest on a further run, with no atom moved and the spins started along c. All the others leave it out. In our tests on six compounds, our DFT code and VASP differed by 0.01 eV per atom on average in the coupling's effect on the formation energy.", "The hull is built from a list of measured and predicted phases of these elements, in the same method. Most of those were relaxed by a learned potential and then loosely by DFT, which in a few left the potential's cell as it was.", "In our tests the cohesive energies of 22 transition metals missed by 0.4 eV per atom on average, and a compound carries its elements' errors in proportion.", "The states at the Fermi level are averaged over about 0.1 eV.", "A label such as Pt1 counts that element's sites, in the structure's order.", "The formation energy is relative to ferromagnetic fcc Ni, fcc Pt and hcp Zn.", "Our list of phases has no other structure of this formula, so none was compared.", "r²SCAN can give a metal moments that are too large, or that the real one lacks, and can choose the wrong order."], "values": {"formation_energy_eV_per_atom": -0.226, "energy_above_hull_meV_per_atom": 12, "cohesive_energy_eV_per_atom": 5.25, "band_gap_eV": 0.0, "states_at_fermi_level_per_eV_per_atom": 1.1, "unenhanced_sommerfeld_coefficient_mJ_per_K2_per_mol_of_atoms": 2.59, "density_g_per_cm3": 18.49, "volume_Å3_per_atom": 14.54, "magnetic_order": "antiferromagnetic", "kind_of_order_is_decided_in_this_method": true, "net_moment_μB_per_formula_unit": 0.0, "formation_energy_with_spin_orbit_eV_per_atom": -0.21, "band_gap_with_spin_orbit_eV": 0.0, "states_at_fermi_level_with_spin_orbit_per_eV_per_atom": 1.09, "dimensions_of_bonding": 3, "is_polar": false, "nearest_neighbours_Å": {"Ni–Pt": 2.72, "Pt–Pt": 2.72, "Pt–Zn": 2.74}, "neighbours": {"Ni": "12 Pt (8 at 2.72 and 4 at 2.74 Å) [cuboctahedron]", "Pt1": "8 Pt at 2.72 Å and 4 Ni at 2.74 Å [cuboctahedron]", "Pt2": "4 Zn at 2.74 Å and 8 Pt at 2.76 Å [cuboctahedron]", "Pt3": "2 Ni at 2.72 Å, 8 Pt (2 at 2.72, 4 at 2.74 and 2 at 2.76 Å) and 2 Zn at 2.76 Å [cuboctahedron]", "Zn": "12 Pt (4 at 2.74 and 8 at 2.76 Å) [cuboctahedron]"}, "shortest_distances_of_other_pairs_Å": {"Ni–Zn": 3.86, "Ni–Ni": 3.88, "Zn–Zn": 3.88}, "lowest_mixture_of_other_formulas": [{"formula": "NiPt2", "space_group": "I4/mmm", "share_of_atoms": 0.375, "formation_energy_eV_per_atom": -0.125, "structure_is_from": "Alexandria"}, {"formula": "Pt5Zn", "space_group": "Cmmm", "share_of_atoms": 0.375, "formation_energy_eV_per_atom": -0.267, "structure_is_from": "Alexandria"}, {"formula": "Pt3Zn", "space_group": "Pm-3m", "share_of_atoms": 0.25, "formation_energy_eV_per_atom": -0.364, "structure_is_from": "the Materials Project"}], "energy_above_that_mixture_meV_per_atom": 12}, "structure": {"cell": {"a": 3.88, "c": 7.726}, "sites": [["Ni", "1a", 0, 0, 0], ["Pt", "1c", 0.5, 0.5, 0], ["Pt", "1d", 0.5, 0.5, 0.5], ["Pt", "4i", 0, 0.5, 0.2465], ["Zn", "1b", 0, 0, 0.5]], "relaxed_in": "r²SCAN", "before_relaxation": {"source": "a calculated one from the Alexandria database", "space_group": "P4/mmm", "cell": {"a": 3.901, "c": 7.85}, "sites": [["Ni", "1a", 0, 0, 0], ["Pt", "1c", 0.5, 0.5, 0], ["Pt", "1d", 0.5, 0.5, 0.5], ["Pt", "4i", 0, 0.5, 0.2469], ["Zn", "1b", 0, 0, 0.5]]}}, "run_times": {"relaxation_and_ground_state": ["The learned potential PET-OMat, first guess at the structure, which DFT may not use (8 atoms): 9 s on 4 vCPUs (AMD EPYC).", "Our DFT code, r²SCAN single point, 6 runs (8 atoms, spin-polarised): from 20 s (72 k-points) to 78 s (810 k-points) on 4 vCPUs, summing to 4.6 min.", "Our DFT code, r²SCAN relaxation, 4 runs (spin-polarised): from 13 s (8 atoms, 384 k-points, 5 steps) to 58 s (16 atoms, 400 k-points, 6 steps) on 16 vCPUs (AMD EPYC), summing to 2.3 min.", "Our DFT code, r²SCAN single point, 4 runs (light settings): from 10 s (8 atoms, 384 k-points) to 40 s (16 atoms, 196 k-points, spin-polarised) on 4 vCPUs, summing to 2.0 min.", "Our DFT code, r²SCAN single point, 5 runs (spin-polarised): from 19 s (16 atoms, 192 k-points, light settings) to 44 s (16 atoms, 400 k-points) on 16 vCPUs (AMD EPYC), summing to 2.5 min.", "Our DFT code, r²SCAN relaxation (8 atoms, 810 k-points, spin-polarised, 5 steps): 88 s on 16 vCPUs (AMD EPYC).", "Our DFT code, r²SCAN single point with band energies (16 atoms, 400 k-points, bands at 99 k-points, spin-polarised): 37 s on 16 vCPUs (AMD EPYC).", "Our DFT code, r²SCAN single point with density of states (16 atoms, 147 k-points, 1,176-point k-mesh for the density of states, spin-polarised): 29 s on 16 vCPUs (AMD EPYC).", "Our DFT code, r²SCAN+SOC single point with density of states (16 atoms, 147 k-points, 1,176-point k-mesh for the density of states): 1.8 min on 16 vCPUs (AMD EPYC).", "Together these used 2.9 vCPU-hours."]}}